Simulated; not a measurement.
{"formula": "Sr4NF5", "space_group": "Immm", "property": "phonon spectrum", "method": {"name": "harmonic phonons by finite displacements in r²SCAN", "program": "The DFT code for the forces and phonopy 4.13 for the interpolation, with our own scripts for the force constants and sums", "known_error": "In our tests of r²SCAN on insulators without moments, the highest optical frequency at Γ, without any longitudinal shift, was typically 1.3% from the measured one (91 crystals) and the entropy at 298 K 1.2% (62), with nine in ten within about 6 and 4%, but one soft polar mode was 30% too low."}, "notes": ["The force constants are from frozen waves at 5 distinct wavevectors, on a superlattice that is at least 7 Å across.", "The LO–TO splitting is from Born charges and ε∞ found by perturbation theory with r²SCAN.", "The optical frequencies at Γ are without the shift of the longitudinal modes.", "On a superlattice under 10 Å across the displacements may be off by 5% or more, since it has few of the long waves on which they rest.", "The sums over the modes are given whether or not the crystal survives to each temperature, and leave out anharmonicity and thermal expansion.", "An instability between the calculated wavevectors could be missed, as could a weak one to a uniform strain.", "The Debye temperature is that of a Debye spectrum with the same mean frequency, and can lie far from the usual one, which rests on the sound waves.", "The dispersion's lines are in the reciprocal axes of the conventional cell, and run from Γ up to the wave that doubles the primitive cell. A point with * is interpolated, which is least sure for the lowest branches, and can make a real mode imaginary. At ζ = 0 the longitudinal modes have their shift for that direction. On a superlattice under 10 Å across, a low mode with * can be off by half or more, as one was in our test of HfVGe.", "Wavevectors q are in the reciprocal axes of the conventional cell.", "The remaining notes are on the crystal's structure and ground state.", "The gap of a halide in r²SCAN is typically 25 to 35% too narrow, by our tests."], "structure": {"cell": {"a": 3.83, "b": 6.911, "c": 13.819}, "sites": [["Sr", "4g", 0, 0.2524, 0], ["Sr", "4i", 0, 0, 0.3065], ["N", "2c", 0.5, 0.5, 0], ["F", "2b", 0, 0.5, 0.5], ["F", "8l", 0, 0.2699, 0.1772]], "relaxed_in": "r²SCAN", "starting_structure": "a calculated one from the Alexandria database"}, "values": {"has_imaginary_modes": false, "highest_frequency_cm-1": 473, "optical_frequencies_at_gamma_cm-1": [86, 90, 92, 93, 101, 114, 123, 148, 166, 199, 201, 209, 210, 216, 216, 222, 237, 240, 250, 259, 264, 267, 315, 319, 334, 361, 436], "highest_longitudinal_frequency_at_gamma_cm-1": 473, "frequencies_at_zone_boundary_cm-1": {"q = (0, 0, 1)": [35, 56, 56, 73, 74, 92, 122, 126, 128, 136, 139, 146, 199, 203, 205, 208, 216, 216, 217, 222, 254, 262, 267, 289, 309, 314, 319, 350, 405, 438], "q = (0, 1/2, 1/2)": [50, 57, 64, 90, 94, 103, 104, 110, 114, 142, 152, 159, 174, 201, 206, 214, 216, 217, 228, 245, 253, 260, 264, 265, 314, 315, 332, 344, 377, 469], "q = (1/2, 1/2, 0)": [85, 96, 97, 99, 99, 131, 141, 143, 144, 168, 181, 185, 193, 199, 201, 209, 213, 216, 220, 222, 223, 235, 260, 268, 297, 305, 329, 343, 351, 443], "q = (1/2, 0, 1/2)": [92, 94, 106, 108, 109, 116, 116, 128, 140, 150, 189, 190, 191, 192, 201, 208, 211, 216, 219, 228, 229, 233, 242, 267, 297, 303, 337, 342, 355, 458]}, "dispersion_cm-1": {"(ζ, 0, 0)": {"ζ = 0": [0, 0, 0, 86, 90, 92, 93, 103, 114, 123, 148, 166, 201, 209, 210, 214, 216, 216, 237, 240, 250, 259, 264, 267, 268, 315, 334, 361, 436, 458], "ζ = 1/2*": [93, 96, 101, 107, 111, 116, 120, 124, 142, 151, 190, 191, 191, 191, 198, 207, 211, 216, 219, 227, 229, 232, 244, 271, 298, 303, 332, 342, 358, 458], "ζ = 1": [35, 56, 56, 73, 74, 92, 122, 126, 128, 136, 139, 146, 199, 203, 205, 208, 216, 216, 217, 222, 254, 262, 267, 289, 309, 314, 319, 350, 405, 438]}, "(0, ζ, 0)": {"ζ = 0": [0, 0, 0, 86, 92, 92, 93, 101, 114, 123, 148, 166, 199, 201, 209, 210, 216, 222, 237, 240, 246, 259, 264, 267, 315, 319, 334, 337, 361, 473], "ζ = 1/2*": [52, 57, 65, 90, 93, 94, 109, 110, 116, 145, 150, 162, 169, 199, 206, 206, 216, 217, 243, 246, 254, 260, 264, 265, 315, 316, 326, 338, 381, 469], "ζ = 1": [35, 56, 56, 73, 74, 92, 122, 126, 128, 136, 139, 146, 199, 203, 205, 208, 216, 216, 217, 222, 254, 262, 267, 289, 309, 314, 319, 350, 405, 438]}, "(0, 0, ζ)": {"ζ = 0": [0, 0, 0, 86, 90, 92, 99, 101, 114, 123, 166, 183, 199, 201, 209, 210, 216, 216, 222, 240, 250, 253, 264, 267, 315, 319, 334, 342, 408, 436], "ζ = 1/2*": [20, 33, 56, 70, 90, 92, 101, 110, 119, 129, 160, 170, 199, 202, 206, 208, 216, 217, 222, 226, 253, 263, 267, 271, 312, 319, 326, 346, 407, 437], "ζ = 1": [35, 56, 56, 73, 74, 92, 122, 126, 128, 136, 139, 146, 199, 203, 205, 208, 216, 216, 217, 222, 254, 262, 267, 289, 309, 314, 319, 350, 405, 438]}}, "density_of_states": {"bin_width_cm-1": 25, "percent_of_modes": [0, 1, 4, 9, 11, 7, 6, 10, 14, 11, 6, 4, 5, 3, 4, 1, 1, 2, 1]}, "mean_frequency_cm-1": 207, "mean_frequency_by_element_cm-1": {"Sr": 142, "N": 351, "F": 230}, "debye_temperature_of_the_mean_frequency_K": 397, "widest_gap_cm-1": 0, "zero_point_energy_meV_per_atom": 38.5, "vibrational_free_energy_meV_per_atom": {"50 K": 38, "100 K": 35, "200 K": 20, "298 K": -5, "600 K": -125, "1000 K": -343}, "vibrational_entropy_J_per_K_mol_atoms": {"50 K": 2.3, "100 K": 8.6, "200 K": 20.5, "298 K": 29.1, "600 K": 45.7, "1000 K": 58.2}, "isochoric_heat_capacity_J_per_K_mol_atoms": {"50 K": 5.2, "100 K": 13.2, "200 K": 20.4, "298 K": 22.7, "600 K": 24.3, "1000 K": 24.7}, "isochoric_specific_heat_at_298_K_J_per_g_K": 0.493, "mean_on_site_force_constant_N_per_m": {"Sr": 124, "N": 109, "F": 65}, "rms_displacement_along_one_axis_at_298_K_Å": {"Sr": 0.089, "N": 0.093, "F": 0.119}, "rms_displacement_along_one_axis_at_0_K_Å": {"Sr": 0.041, "N": 0.062, "F": 0.068}, "rms_displacement_by_axis_at_298_K_Å": {"Sr": {"a": 0.084, "b": 0.087, "c": 0.094}, "N": {"a": 0.083, "b": 0.088, "c": 0.106}, "F": {"a": 0.103, "b": 0.119, "c": 0.132}}}, "ground_state": {"method": "r²SCAN", "program": "dft", "energy_above_hull_meV_per_atom": 54, "magnetic_order": "none"}, "notes_on_the_results": {"notes": ["The zone's boundary is listed only where a wave doubles the cell. The softest mode there has 72% of its kinetic energy on Sr and 28% on F, and moves the atoms mostly along b.", "The spectrum has no gap wider than 6 cm⁻¹."]}, "run_times": {"this_property": ["r²SCAN single point, 13 runs (10 atoms, 128 k-points): 12 to 35 s each on 4 vCPUs, summing to 4.3 min.", "r²SCAN single point, 35 runs (20 atoms, 64 k-points): 10 to 24 s each on 16 vCPUs, summing to 8.0 min.", "r²SCAN DFPT permittivity and Born charges with their ground state (10 atoms, 80 k-points, further k-points of its own for the field's response): 20 s on 16 vCPUs (AMD EPYC).", "phonopy, phonon spectrum and thermal properties from given force constants (10 atoms): 4 s on 4 vCPUs (AMD EPYC).", "phonopy, phonon density of states from given force constants (10 atoms): 3 s on 4 vCPUs (AMD EPYC).", "phonopy, phonon dispersion from given force constants (10 atoms): 2 s on 4 vCPUs (AMD EPYC).", "Together these used 2.5 vCPU-hours."]}}